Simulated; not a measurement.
{"formula": "Ba3Pt2Sb3", "space_group": "Cmcm", "property": "Bader charges", "method": {"name": "r²SCAN+rVV10, with Bader's analysis of the density", "program": "our DFT code", "known_error": "In our tests on over 100 crystals, our DFT code's and VASP's mean charges of an element differed by 0.01 e in the median, and by about 0.3 e at most, in perchlorates, where our DFT code's match a calculation with all the electrons."}, "notes": ["Sites are numbered by element in the order of the structure's list, and are given only where an element's atoms differ by 0.05 e or more.", "A Bader charge is not an oxidation state: in a salt it's usually smaller, and in an alloy it also counts how the atoms share the space.", "Our own script averages the atoms' charges, and gives any maximum of the density on a bond between two like atoms of a non-metal or metalloid to those atoms.", "Electrons between the atoms, as in an electride, count as an atom's unless the density has a maximum there.", "The values leave out spin–orbit coupling."], "caution": "The crystal's structure or ground state is in some doubt; see the notes after the results.", "values": {"mean_charges_e": {"Ba": 1.24, "Pt": -1.18, "Sb": -0.45}, "charges_of_unlike_sites_e": {"Sb1": -0.96, "Sb2": -0.19}, "mean_basin_volumes_Å3": {"Ba": 28.4, "Pt": 28.3, "Sb": 32.7}}, "structure": {"cell": {"a": 4.691, "b": 12.518, "c": 16.338}, "sites": [["Ba", "4c", 0, 0.1382, 0.25], ["Ba", "8f", 0, 0.4288, 0.1041], ["Pt", "8f", 0, 0.2772, 0.6009], ["Sb", "4c", 0, 0.835, 0.25], ["Sb", "8f", 0, 0.1566, 0.0399]], "relaxed_in": "r²SCAN+rVV10", "starting_structure": "a calculated one from the Alexandria database"}, "ground_state": {"method": "r²SCAN+rVV10", "program": "our DFT code", "energy_above_hull_meV_per_atom": 61, "magnetic_order": "none"}, "notes_on_the_results": {"notes": ["The remaining notes are on the crystal's structure and ground state.", "Another structure of this formula, one from Alexandria in space group Cmcm too but with its atoms arranged differently, lies 34 meV per atom below the crystal."]}, "run_times": {"this_property": ["Our DFT code, r²SCAN+rVV10 single point with Bader charges (16 atoms, 192 k-points): 50 s on 16 vCPUs (Intel Xeon)."]}}